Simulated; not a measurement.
{"material": "amorphous As₅₀Sb₁₇Te₃₃", "nominal_atomic_percent": {"As": 50.0, "Sb": 17.0, "Te": 33.0}, "how_its_cells_were_made": "A learned potential (a NEP) cooled 6 melts of about 100 atoms (starting temperature 1200 K) at 0.7 K/ps, under 0.3 GPa, and another, PET-MAD, annealed them. VASP, in r²SCAN+rVV10 without spin, then relaxed each glass's atoms and volume at 0 K. The melts were cooled under a load, which was chosen to bring six trial glasses near their measured densities. So fast a quench leaves more disorder than a real glass has, and the composition may really crystallise or unmix.", "cell": "Number 4 of 6. One cell's values scatter about the glass's.", "atoms_in_the_cell": {"As": 51, "Sb": 17, "Te": 34}, "structure": {"method": "A learned potential's quench, last relaxed in r²SCAN+rVV10 by our DFT code.", "cubic_cell_side_angstrom": 14.637, "positions_angstrom": {"As": [[14.5, 11.2, 0.74], [6.27, 5.12, 0.63], [7.86, 9.53, 4.64], [2.79, 12.17, 14.49], [13.37, 4.35, 3.04], [6.29, 0.2, 3.91], [1.27, 13.86, 13.52], [9.78, 4.56, 1.31], [0.44, 6.82, 1.14], [14.21, 3.06, 6.69], [12.35, 0.22, 11.77], [4.05, 7.77, 2.19], [5.11, 6.46, 8.73], [5.59, 2.86, 10.59], [12.06, 3.47, 1.06], [12.79, 7.54, 7.91], [10.37, 10.52, 8.94], [6.97, 1.86, 2.09], [6.49, 1.92, 12.77], [5.24, 5.04, 11.74], [9.15, 8.51, 8.07], [1.09, 3.68, 2.57], [9.97, 9.2, 5.84], [13.81, 13.5, 0.14], [6.21, 9.59, 6.56], [0.08, 1.83, 9.69], [3.9, 7.99, 10.26], [3.11, 2.51, 11.27], [9.18, 2.69, 2.88], [12.43, 4.09, 8.09], [11.03, 1.35, 1.89], [14.51, 4.99, 10.07], [4.48, 6.76, 14.63], [4.35, 10.03, 8.98], [2.41, 4.87, 10.64], [7.81, 12.44, 6.4], [13.11, 9.22, 10.93], [12.7, 2.69, 4.73], [10.68, 6.76, 8.97], [13.89, 0.69, 3.81], [13.19, 14.56, 9.45], [12.73, 9.94, 8.54], [7.76, 14.09, 11.55], [14.49, 7.49, 9.72], [1.17, 9.18, 3.71], [13.14, 12.62, 12.6], [1.94, 8.79, 1.38], [5.02, 3.64, 13.79], [10.16, 11.56, 6.64], [5.14, 7.3, 6.38], [8.5, 13.77, 4.43]], "Sb": [[1.62, 1.74, 4.35], [7.91, 0.09, 7.88], [14.53, 1.8, 12.37], [7.52, 7.17, 3.37], [12.79, 11.45, 4.9], [5.93, 8.46, 12.04], [1.02, 11.67, 6.91], [0.65, 5.54, 6.54], [3.32, 11.99, 10.6], [12.13, 9.9, 1.02], [4.09, 10.36, 5.1], [8.4, 11.72, 2.68], [5.29, 9.78, 0.82], [11.11, 1.81, 8.85], [10.16, 0.43, 14.14], [8.66, 3.32, 6.05], [2.63, 1.2, 0.02]], "Te": [[8.92, 2.85, 13.08], [11.04, 5.13, 6.07], [3.5, 12.88, 6.3], [5.4, 11.83, 2.8], [10.79, 8.03, 11.29], [7.52, 6.16, 6.24], [3.17, 4.67, 8.12], [13.36, 4.42, 12.36], [0.63, 11.77, 3.21], [2.16, 5.49, 4.15], [7.63, 6.2, 11.65], [0.62, 12.16, 9.66], [2.5, 0.98, 9.25], [5.82, 14.1, 9.8], [10.24, 6.46, 3.12], [7.04, 10.38, 10.31], [7.87, 8.76, 0.73], [10.92, 11.48, 13.39], [4.58, 13.98, 13.66], [5.69, 4.06, 2.98], [5.89, 1.56, 6.11], [13.36, 7.72, 14.03], [9.8, 13.61, 9.96], [2.15, 5.66, 14.03], [8.57, 3.32, 8.93], [7.32, 11.77, 12.77], [13.65, 14.04, 6.09], [2.58, 10.26, 12.67], [10.43, 0.88, 6.28], [2.34, 9.07, 7.32], [3.13, 0.16, 2.59], [7.89, 13.84, 0.62], [11.4, 12.44, 2.74], [13.37, 8.36, 3.59]]}}, "density": {"method": "The volume that VASP's r²SCAN+rVV10 gave after the learned potential's quench.", "known_error": "It was about 4% under the measured density in 32 chalcogenide glasses and films.", "g_per_cm3": 5.42}, "thermal_conductivity": {"method": "Calculated by the harmonic theory of Allen and Feldman, in r²SCAN+rVV10 without spin, by our plane-wave PAW DFT code. That relaxed the cell's atoms again at its volume, to 0.003 eV/Å, and found its force constants by perturbation theory, at 300 eV and Γ. They were interpolated to 4×4×4 wavevectors. The long-ranged forces of the Born charges are left out in this cell, where the filled and empty levels at that k-point, which may be a defect's, lie within 0.5 eV, and the levels there are smeared by 0.05 eV. A mode's diffusivity sums its couplings to the others by the heat flux, and we gave that sum's delta function a Gaussian's standard deviation of 0.34 meV, which is four spacings of the lower half of the modes. The modes have Bose–Einstein statistics, and the structure is frozen at every temperature. Anharmonicity, the long free paths of sound waves, any electrons' heat and a film's interfaces are left out.", "known_error": "It usually reads low, and it failed its check on changes. For about 35 chalcogenide glasses and films at room temperature, it gave a median of about 0.75 of the measured value, and 0.6 to 1.15 for eight in ten. Most bulk selenides read about 0.7, as did Ge₂Sb₂Te₅, the best-measured film, while one laboratory's films and two Te-rich glasses mostly read high. It followed the changes among bulk Ge–Ga–Se glasses, but among like tellurides it did worse than assuming none. Other temperatures are unchecked, and many such glasses soften or crystallise below 600 K.", "at_300_k_w_per_m_k": 0.142, "along_x_y_and_z_at_300_k_w_per_m_k": [0.146, 0.153, 0.129], "by_temperature_w_per_m_k": {"100 K": 0.132, "150 K": 0.138, "200 K": 0.141, "250 K": 0.142, "300 K": 0.142, "400 K": 0.143, "500 K": 0.143, "600 K": 0.144}}, "run_times": ["r²SCAN+rVV10 relaxation, perturbation theory and Allen–Feldman sums in our DFT code (102 atoms): 1,276 s on 16 vCPUs (AMD EPYC)."]}